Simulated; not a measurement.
{"material": "amorphous Si₇₁Sr₁₉La₁₀ oxynitride with 63% N", "nominal_atomic_percent": {"La": 4.28, "N": 36.06, "O": 21.18, "Si": 30.36, "Sr": 8.13}, "how_its_cells_were_made": "The learned potential PET-MAD-S 1.6 cooled 6 melts of about 99 atoms (starting temperature 3700 to 4300 K) at 82 to 95 K/ps, with its pressure corrected to DFT's, to 45% of their starting temperature, and then to 300 K in a few ps. VASP, in r²SCAN+rVV10 without spin, then relaxed each glass's atoms and volume at 0 K. Springs kept the hot anions from pairing. So fast a quench leaves more disorder than a real glass has, and the composition may really crystallise or unmix.", "cell": "Number 5 of 6. One cell's values scatter about the glass's.", "atoms_in_the_cell": {"La": 4, "N": 36, "O": 20, "Si": 30, "Sr": 8}, "structure": {"method": "A learned potential's quench, last relaxed in r²SCAN+rVV10 by our DFT code.", "cubic_cell_side_angstrom": 10.993, "positions_angstrom": {"La": [[6.9, 3.73, 8.48], [8.24, 0.76, 2.65], [8.41, 6.81, 9.36], [6.54, 8.45, 5.73]], "N": [[3.12, 10.4, 0.61], [10.86, 0.47, 5.44], [9.08, 3.81, 4.56], [0.89, 2.79, 0.14], [8.85, 2.85, 7.19], [8.63, 2.97, 1.57], [9.62, 6.78, 5.3], [8.39, 1.86, 9.82], [4.46, 4.41, 5.24], [6.25, 5.21, 1.35], [9.06, 0.13, 7.58], [4.7, 1.76, 4.11], [1.29, 10.04, 2.96], [0.67, 8.81, 5.4], [6.98, 5.76, 4.32], [5.13, 10.41, 5.58], [4.69, 10.33, 9.21], [0.04, 1.87, 8.55], [10.1, 8.36, 7.68], [8.69, 4.57, 10.08], [2.4, 3.44, 8.77], [6.62, 10.06, 3.33], [4.09, 10.46, 2.83], [8.15, 1.14, 5.0], [8.98, 5.55, 2.72], [9.78, 7.42, 0.11], [2.31, 1.62, 2.36], [5.89, 6.44, 9.73], [4.09, 1.83, 6.83], [6.56, 3.33, 5.85], [2.46, 0.43, 4.97], [6.3, 5.89, 7.02], [3.7, 4.93, 10.99], [2.56, 1.07, 9.31], [4.48, 7.89, 7.46], [10.88, 9.96, 0.49]], "O": [[8.87, 9.54, 9.71], [2.49, 9.21, 9.2], [7.23, 7.56, 2.45], [5.67, 9.11, 0.92], [3.87, 5.47, 8.25], [7.37, 8.88, 7.82], [0.07, 3.61, 2.56], [2.01, 5.81, 4.85], [3.02, 10.11, 7.08], [10.71, 1.11, 2.11], [5.02, 2.57, 9.32], [2.32, 3.18, 4.54], [4.2, 6.97, 1.21], [1.63, 6.3, 1.59], [5.69, 0.72, 0.94], [8.9, 9.46, 5.58], [9.68, 9.93, 3.02], [8.12, 9.64, 1.02], [3.42, 4.77, 2.74], [1.59, 5.98, 9.49]], "Si": [[3.12, 5.75, 1.45], [5.17, 6.51, 8.17], [3.21, 10.65, 9.94], [6.06, 5.02, 5.58], [3.94, 9.27, 8.19], [4.96, 2.74, 5.55], [3.66, 2.22, 8.51], [6.92, 9.05, 2.0], [2.92, 1.75, 3.97], [5.23, 6.0, 0.23], [4.77, 10.42, 1.25], [2.57, 10.86, 2.2], [10.11, 8.28, 5.97], [9.36, 1.71, 8.38], [9.42, 3.87, 2.79], [0.99, 10.39, 4.75], [8.87, 9.48, 8.06], [0.78, 2.31, 1.72], [7.23, 5.92, 2.5], [8.75, 5.61, 4.5], [1.29, 2.3, 9.58], [9.24, 0.12, 5.8], [5.26, 10.89, 3.99], [3.74, 0.22, 6.12], [9.51, 9.06, 0.18], [8.18, 2.7, 5.65], [8.68, 3.13, 10.89], [3.03, 4.69, 4.36], [10.87, 10.44, 2.07], [2.85, 4.95, 9.44]], "Sr": [[10.88, 5.18, 0.26], [1.98, 7.02, 6.96], [0.27, 7.33, 3.34], [1.46, 8.09, 10.97], [0.35, 2.94, 6.2], [4.81, 2.95, 1.26], [6.85, 10.89, 9.91], [0.71, 10.53, 7.91]]}}, "density": {"method": "The volume that VASP's r²SCAN+rVV10 gave after the learned potential's quench.", "known_error": "It was 4% from the measured density (root mean square) in 45 oxide glasses and dense films.", "g_per_cm3": 3.65}, "thermal_conductivity": {"method": "Calculated by the harmonic theory of Allen and Feldman, in r²SCAN+rVV10 without spin, by our plane-wave PAW DFT code. That relaxed the cell's atoms again at its volume, to 0.003 eV/Å, and found its force constants by perturbation theory, at 500 eV and Γ. They were interpolated to 4×4×4 wavevectors, with the long-ranged forces of the Born charges. A mode's diffusivity sums its couplings to the others by the heat flux, and we gave that sum's delta function a Gaussian's standard deviation of 1.5 meV, which is four spacings of the lower half of the modes. The modes have Bose–Einstein statistics, and the structure is frozen at every temperature. Anharmonicity, the long free paths of sound waves, any electrons' heat and a film's interfaces are left out.", "known_error": "It usually reads low, and it failed its check on films. For about 55 bulk oxide glasses at room temperature, it gave a median 0.8 of the measured value, and 0.65 to 1.1 for eight in ten. About a quarter of those were measured as diffusivities, which we multiplied by our own heat capacities. For 19 oxide and nitride films the median was 0.8 too, but that range was 0.5 to 1.6, and it predicted the changes between one laboratory's films no better than assuming none. In–Zn and In–Ga–Zn oxides read 0.45 to 0.75, and no oxide of Hf or Zr could be checked. Other temperatures are nearly unchecked, and the cold values can be much lower still, as Si₃N₄'s was at 100 K.", "at_300_k_w_per_m_k": 0.8, "along_x_y_and_z_at_300_k_w_per_m_k": [0.725, 0.785, 0.891], "by_temperature_w_per_m_k": {"100 K": 0.342, "150 K": 0.511, "200 K": 0.637, "250 K": 0.731, "300 K": 0.8, "400 K": 0.894, "500 K": 0.95, "600 K": 0.986}}, "dielectric_response": {"method": "Perturbation theory in r²SCAN+rVV10 by our DFT code, on a shifted 2×2×2 mesh, with the ions' part from the harmonic modes at Γ. One soft mode can dominate that part in a cell.", "known_error": "These weren't themselves checked against measurements. In 356 oxide cells both constants were a median 2% above those of a method in VASP, whose static constant erred by about 25% against measured oxides. That one was 1.6 to 1.8 times too high for five of nine films with much La or Zr, and only 0.4 to 0.6 of the four highest measured constants, those of Nb₂O₅, SrTa₂O₆, LaLuO₃ and a bismuth borate.", "electronic_dielectric_constant": 3.68, "static_dielectric_constant": 10.7, "mean_born_charges_e": {"La": 3.87, "N": -2.43, "O": -2.05, "Si": 3.1, "Sr": 2.5}}, "run_times": ["r²SCAN+rVV10 relaxation, perturbation theory with a field and Allen–Feldman sums in our DFT code (98 atoms): 404 s on 16 vCPUs (AMD EPYC)."]}